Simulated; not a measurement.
{"formula": "BaHfV2O8", "space_group": "P-3m1", "property": "relaxed structure and formation energy", "method": {"name": "r²SCAN", "program": "dft", "known_error": "On oxides and halides in our tests, it missed measured formation enthalpies by 0.07 eV per atom and volumes by 1% on average. Its competing phases and elements may have used one too. Put on one zero, their energies agreed within 0.13 meV per atom in nine of ten, but about one magnetic run in fifty ended in another state."}, "notes": ["The values with spin–orbit coupling rest on a further run, with no atom moved. All the others leave it out.", "The hull is built from a list of measured and predicted phases of these elements, in the same method. Most of those were relaxed by a learned potential and then loosely by DFT, which in a few left the potential's cell as it was.", "In our tests the cohesive energies of 22 transition metals missed by 0.4 eV per atom on average, and a compound carries its elements' errors in proportion.", "A label such as O1 counts that element's sites, in the structure's order.", "The formation energy is relative to bcc Ba, hcp Hf, bcc V and O₂ molecules.", "Our list of phases has no other structure of this formula, so none was compared.", "In our tests on thirteen oxides of pentavalent V, the gap in r²SCAN was from 13% narrower than the measured one to 30% wider, and more often wider."], "caution": "Some of these results are doubtful; see the notes after them.", "values": {"formation_energy_eV_per_atom": -3.1, "energy_above_hull_meV_per_atom": 0, "cohesive_energy_eV_per_atom": 6.47, "band_gap_eV": 3.54, "gap_is_direct": true, "least_direct_gap_eV": 3.54, "density_g_per_cm3": 4.55, "volume_Å3_per_atom": 16.59, "magnetic_order": "none", "formation_energy_with_spin_orbit_eV_per_atom": -3.099, "band_gap_with_spin_orbit_eV": 3.5, "least_direct_gap_with_spin_orbit_eV": 3.5, "dimensions_of_bonding": 3, "is_polar": false, "nearest_neighbours_Å": {"V–O": 1.64, "Hf–O": 2.06, "Ba–O": 2.84}, "neighbours": {"Ba": "12 O (6 at 2.84 and 6 at 3.25 Å)", "Hf": "6 O at 2.06 Å [HfO₆ octahedron, angles 84 to 96°]", "V": "4 O (1 at 1.64 and 3 at 1.73 Å) [VO₄ tetrahedron]", "O1": "1 V at 1.64 Å and 3 Ba at 3.25 Å", "O2": "1 V at 1.73 Å, 1 Hf at 2.06 Å (V–O–Hf 159°) and 1 Ba at 2.84 Å"}, "shortest_distances_of_other_pairs_Å": {"Ba–Hf": 3.65, "Ba–V": 3.71, "Hf–V": 3.73}, "lowest_mixture_of_other_formulas": [{"formula": "Ba2V2O7", "space_group": "P-1", "share_of_atoms": 0.458, "formation_energy_eV_per_atom": -3.049, "structure_is_from": "the Materials Project"}, {"formula": "HfV2O7", "space_group": "Pa-3", "share_of_atoms": 0.417, "formation_energy_eV_per_atom": -2.916, "structure_is_from": "the Materials Project"}, {"formula": "HfO2", "space_group": "P2_1/c", "share_of_atoms": 0.125, "formation_energy_eV_per_atom": -3.802, "structure_is_from": "the Materials Project"}], "energy_above_that_mixture_meV_per_atom": -12}, "structure": {"cell": {"a": 5.615, "c": 7.291}, "sites": [["Ba", "1a", 0, 0, 0], ["Hf", "1b", 0, 0, 0.5], ["V", "2d", "1/3", "2/3", 0.2482], ["O", "2d", "1/3", "2/3", 0.0231], ["O", "6i", 0.1644, 0.8356, 0.3215]], "relaxed_in": "r²SCAN", "before_relaxation": {"source": "a calculated one, made by putting other elements into a structure from the Materials Project or the Crystallography Open Database and relaxing it with the learned potential PET-OMat", "space_group": "P-3m1", "cell": {"a": 5.694, "c": 7.387}, "sites": [["Ba", "1a", 0, 0, 0], ["Hf", "1b", 0, 0, 0.5], ["V", "2d", "1/3", "2/3", 0.2517], ["O", "2d", "1/3", "2/3", 0.0248], ["O", "6i", 0.1632, 0.8368, 0.324]]}}, "notes_on_the_results": {"notes": ["A learned potential took the relaxation's first steps, and DFT finished it. Its relaxation looked for no distortion of lower symmetry, except any that an order of spins or orbitals brings. A separate calculation of its harmonic phonons, in the same method, gave an imaginary mode. That may mean that the crystal would distort at 0 K. These values are for the structure as given.", "Through its 12 O, Ba shares faces with 2 Hf, and edges with 6 Ba and 6 V. Through its 6 O, Hf shares faces with 2 Ba, and corners with 6 V. Through its 4 O, V shares edges with 3 Ba, and corners with 3 Hf.", "The relaxed crystal is itself among the listed phases, one from Alexandria.", "No moments survive from a start with parallel spins.", "The band gap is direct, at Γ."]}, "run_times": {"relaxation_and_ground_state": ["r²SCAN single point, 3 runs (12 atoms): from 3 s (36 k-points) to 15 s (4×4×4 k-mesh, spin-polarised) on 4 vCPUs, summing to 28 s.", "r²SCAN relaxation (12 atoms, 4×4×4 k-mesh, 6 steps): 9 s on 4 vCPUs (Intel Xeon 6975P-C).", "r²SCAN single point with band energies, 2 runs (12 atoms, 4×4×4 k-mesh): 5 s (bands at 7 k-points) and 8 s (bands at 38 k-points) on 4 vCPUs.", "r²SCAN+SOC single point with band energies (12 atoms, 36 k-points, bands at 9 k-points): 10 s on 4 vCPUs (AMD EPYC 9R45).", "Together these used 4.0 vCPU-minutes."]}}